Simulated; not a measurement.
{"material": "amorphous Ti₀.₇Nb₀.₃O₁.₈₄N₀.₂ on GaN", "family": "amorphous insulators on GaN and silicon carbide", "design": {"channel": "GaN", "host": "Ti", "guest": "Nb", "share": 0.3, "nitrogen": 0.1}, "what": "one cell of amorphous Ti₀.₇Nb₀.₃O₁.₈₄N₀.₂", "formula": "Nb10Ti23N6O62", "method": "Quenched from the melt with the learned potential PET-MAD, which also gave the vibrations, and relaxed with its cell in r²SCAN (our DFT code). The gap with vibrations is from one snapshot, so its difference from the gap at rest is noisy. A gap is at Γ. It passes over one filled level for every 20 anions, and up to as many empty ones that are spread over fewer than ten atoms. The optical permittivity is from r²SCAN in VASP.", "check_against_measurements": {"summary": "Barriers for holes were compared with 18 photoemission values from three groups, mostly of simple oxides on GaN. A change of insulator within one group's values was 0.63 eV off, against 1.03 eV for predicting no change, but among the metal oxides alone it was hardly better than predicting no change. Barriers for electrons failed the same check (1.6 eV off, no better than no change), and oxynitrides, the interface's own dipole and the other properties are unchecked.", "properties": {"barrier for holes": {"bar": "missed, with an error in a change of 0.63 eV, where 0.5 was allowed and predicting no change gives 1.03", "least_change_taken_as_resolved": "0.65 eV"}}, "failed": {"barrier for electrons": "an error in a change of 1.63 eV, against a bar of 0.50 and 1.60 for predicting no change"}}, "known_limit": "Against 12 measured cases on GaN and SiC, ten of this method's conduction edges were within about 0.8 eV, as often high as low. MgO's was about 3 eV too low, and that of an oxide of Al and Ti 1.5 eV too high. So a change in the barrier for electrons between insulators was no better than predicting none.", "caveats": ["By our own rule, a cell is partly crystallised if its cations' strongest Bragg peak is over half a perfect crystal's. Glassy ones have 0.15 to 0.4 of it, and some lie between.", "The hybrid's gaps of these glasses can miss those of real films by about 2 eV either way. Silica's is 9.9 eV against a measured 8.9 (Afanas'ev and Stesmans, 2000), and MgO's barriers on GaN are 2.3 eV for holes and 0.1 for electrons, against a measured 1.2 and 2.8 (Supardan and colleagues, 2019)."], "quench_ps": 14.4, "partly_crystallised": false, "density_g_cm3": 3.883, "optical_permittivity_zz": 5.386, "gap_ev": {"r2scan": 2.961, "hse06": 3.99, "dielectric_dependent_pbe0": 4.188, "dielectric_dependent_pbe0_with_vibrations": 3.919}, "cations": {"Nb": {"anions_around": 5.7, "median_bond_angstrom": 1.993}, "Ti": {"anions_around": 5.348, "median_bond_angstrom": 1.942}}, "largest_force_left_ev_angstrom": 0.05, "structure_from_learned_potential": {"lattice_angstrom": [[11.1, 0.0, 0.0], [0.0, 11.1, 0.0], [0.0, 0.0, 11.1]], "sites_fractional": [["O", 0.8509, 0.7573, 0.3081], ["O", 0.4489, 0.72, 0.9155], ["O", 0.3948, 0.547, 0.5329], ["O", 0.8671, 0.9764, 0.2078], ["Ti", 0.3763, 0.1938, 0.4206], ["O", 0.3152, 0.3599, 0.4206], ["O", 0.0858, 0.9138, 0.9782], ["O", 0.0081, 0.1411, 0.3416], ["N", 0.5374, 0.7766, 0.4601], ["Nb", 0.8586, 0.2882, 0.9882], ["Nb", 0.6235, 0.0887, 0.9583], ["O", 0.063, 0.6576, 0.486], ["O", 0.137, 0.4149, 0.5458], ["Nb", 0.2996, 0.432, 0.5985], ["O", 0.5119, 0.1377, 0.099], ["O", 0.0247, 0.9068, 0.4507], ["Nb", 0.3444, 0.2072, 0.0676], ["O", 0.2494, 0.5472, 0.9309], ["O", 0.6216, 0.1336, 0.7894], ["O", 0.7365, 0.6081, 0.8376], ["Ti", 0.1139, 0.0403, 0.4155], ["O", 0.0035, 0.5352, 0.1355], ["O", 0.4991, 0.3871, 0.1564], ["Ti", 0.8956, 0.1305, 0.2257], ["O", 0.2723, 0.0829, 0.3815], ["Ti", 0.1562, 0.7344, 0.6074], ["Ti", 0.3012, 0.3819, 0.8765], ["O", 0.7254, 0.3555, 0.7372], ["O", 0.8983, 0.525, 0.6398], ["O", 0.5117, 0.635, 0.1332], ["Ti", 0.6328, 0.117, 0.4266], ["N", 0.2703, 0.8371, 0.5468], ["O", 0.4146, 0.2691, 0.9171], ["Ti", 0.8411, 0.8791, 0.6787], ["Nb", 0.1589, 0.5667, 0.081], ["O", 0.6553, 0.1927, 0.5692], ["Nb", 0.804, 0.2074, 0.6861], ["Ti", 0.0485, 0.7943, 0.8527], ["Ti", 0.9769, 0.4351, 0.5303], ["O", 0.523, 0.2159, 0.3382], ["O", 0.3884, 0.479, 0.7636], ["Ti", 0.7773, 0.8766, 0.1016], ["N", 0.8819, 0.1901, 0.841], ["O", 0.0111, 0.7986, 0.68], ["Ti", 0.5116, 0.7784, 0.0629], ["Ti", 0.5417, 0.6075, 0.4754], ["Ti", 0.9483, 0.7664, 0.4386], ["Ti", 0.5511, 0.8261, 0.8085], ["O", 0.6402, 0.5539, 0.5922], ["O", 0.2139, 0.3203, 0.7497], ["O", 0.4481, 0.7336, 0.697], ["O", 0.7013, 0.9692, 0.4219], ["O", 0.2089, 0.7655, 0.8021], ["O", 0.7614, 0.5676, 0.1297], ["O", 0.5296, 0.9383, 0.9398], ["O", 0.2274, 0.3342, 0.0234], ["N", 0.4768, 0.0546, 0.504], ["O", 0.667, 0.6213, 0.3507], ["O", 0.2638, 0.067, 0.0439], ["O", 0.0936, 0.0905, 0.8255], ["Ti", 0.3339, 0.649, 0.7973], ["Nb", 0.6892, 0.8087, 0.369], ["O", 0.1303, 0.1124, 0.5672], ["O", 0.8939, 0.7731, 0.0584], ["Ti", 0.7483, 0.5124, 0.7049], ["O", 0.8116, 0.7873, 0.5319], ["O", 0.7346, 0.1648, 0.2839], ["O", 0.6792, 0.7609, 0.9977], ["O", 0.2544, 0.516, 0.2088], ["O", 0.5001, 0.9472, 0.7034], ["O", 0.3743, 0.8557, 0.1237], ["O", 0.4845, 0.5079, 0.3414], ["O", 0.1474, 0.9469, 0.2446], ["O", 0.9211, 0.4643, 0.3778], ["O", 0.9896, 0.6518, 0.9004], ["O", 0.6371, 0.848, 0.2084], ["O", 0.7073, 0.3946, 0.2531], ["O", 0.8696, 0.4498, 0.9539], ["O", 0.7018, 0.8297, 0.746], ["Nb", 0.4893, 0.1249, 0.6633], ["Ti", 0.8723, 0.461, 0.2249], ["O", 0.83, 0.0368, 0.6449], ["O", 0.3995, 0.2657, 0.594], ["O", 0.324, 0.2515, 0.2306], ["N", 0.6994, 0.2522, 0.0324], ["Ti", 0.1867, 0.1527, 0.7128], ["O", 0.1707, 0.727, 0.0965], ["Ti", 0.6054, 0.5311, 0.2203], ["Ti", 0.9632, 0.046, 0.9168], ["Ti", 0.366, 0.4142, 0.2704], ["Nb", 0.8251, 0.6333, 0.9811], ["N", 0.7628, 0.0077, 0.9917], ["O", 0.9085, 0.314, 0.167], ["O", 0.2249, 0.5901, 0.6694], ["O", 0.9602, 0.1391, 0.0571], ["Nb", 0.2112, 0.9064, 0.1053], ["O", 0.9111, 0.2868, 0.5834], ["O", 0.3367, 0.0962, 0.7398], ["Ti", 0.428, 0.8639, 0.5646], ["Ti", 0.6201, 0.2623, 0.1872], ["O", 0.912, 0.9047, 0.8366]]}, "structure_after_r2scan": {"lattice_angstrom": [[10.748, 0.12, -0.168], [0.12, 11.353, 0.07], [-0.168, 0.07, 10.889]], "sites_fractional": [["O", 0.833, 0.7495, 0.2723], ["O", 0.4672, 0.721, 0.9037], ["O", 0.3687, 0.557, 0.5234], ["O", 0.8833, 0.9549, 0.2424], ["Ti", 0.345, 0.1625, 0.3894], ["O", 0.3173, 0.3358, 0.426], ["O", 0.093, 0.9197, 0.0072], ["O", 0.0242, 0.1165, 0.3463], ["N", 0.5156, 0.7773, 0.4552], ["Nb", 0.8688, 0.2765, 0.9992], ["Nb", 0.6239, 0.0836, 0.9674], ["O", 0.0564, 0.7041, 0.4392], ["O", 0.1395, 0.4461, 0.5517], ["Nb", 0.3103, 0.4247, 0.593], ["O", 0.5034, 0.1387, 0.0909], ["O", 0.0144, 0.9197, 0.5005], ["Nb", 0.3258, 0.2077, 0.0581], ["O", 0.2567, 0.5471, 0.9462], ["O", 0.6346, 0.1351, 0.7953], ["O", 0.7554, 0.5972, 0.8482], ["Ti", 0.148, 0.9963, 0.4286], ["O", 0.9828, 0.55, 0.1431], ["O", 0.4899, 0.3871, 0.1573], ["Ti", 0.9082, 0.1163, 0.2352], ["O", 0.2763, 0.0373, 0.3053], ["Ti", 0.1241, 0.7735, 0.5754], ["Ti", 0.2867, 0.3903, 0.8745], ["O", 0.7313, 0.3515, 0.7292], ["O", 0.8927, 0.5224, 0.6347], ["O", 0.5023, 0.6348, 0.1336], ["Ti", 0.6262, 0.1177, 0.4165], ["N", 0.2517, 0.8859, 0.5301], ["O", 0.4106, 0.2927, 0.9228], ["Ti", 0.8528, 0.876, 0.6606], ["Nb", 0.1452, 0.5851, 0.0777], ["O", 0.6604, 0.1889, 0.5636], ["Nb", 0.8132, 0.1984, 0.6902], ["Ti", 0.0402, 0.7907, 0.8881], ["Ti", 0.9756, 0.4208, 0.5412], ["O", 0.5087, 0.2079, 0.3238], ["O", 0.3577, 0.4964, 0.7541], ["Ti", 0.7889, 0.863, 0.1187], ["N", 0.892, 0.1828, 0.8491], ["O", 0.0011, 0.7815, 0.7037], ["Ti", 0.5217, 0.7731, 0.059], ["Ti", 0.5256, 0.6106, 0.4763], ["Ti", 0.9575, 0.8184, 0.3653], ["Ti", 0.5582, 0.8331, 0.7952], ["O", 0.6215, 0.5636, 0.6078], ["O", 0.2134, 0.3147, 0.7351], ["O", 0.4295, 0.7659, 0.6905], ["O", 0.6624, 0.9651, 0.4133], ["O", 0.207, 0.7723, 0.8656], ["O", 0.7501, 0.5529, 0.1328], ["O", 0.5364, 0.934, 0.9288], ["O", 0.1948, 0.3145, 0.9954], ["N", 0.456, 0.0718, 0.4995], ["O", 0.6544, 0.6232, 0.356], ["O", 0.2551, 0.0643, 0.0525], ["O", 0.1113, 0.0809, 0.7958], ["Ti", 0.3191, 0.6686, 0.7987], ["Nb", 0.6756, 0.8035, 0.3698], ["O", 0.2102, 0.1341, 0.5195], ["O", 0.9098, 0.7752, 0.0289], ["Ti", 0.7456, 0.5067, 0.7091], ["O", 0.8168, 0.807, 0.4938], ["O", 0.7378, 0.1597, 0.2872], ["O", 0.6911, 0.7477, 0.0161], ["O", 0.2361, 0.4976, 0.2043], ["O", 0.5256, 0.9577, 0.6844], ["O", 0.3724, 0.8571, 0.1284], ["O", 0.4771, 0.5, 0.3471], ["O", 0.1137, 0.887, 0.2874], ["O", 0.9223, 0.4517, 0.3862], ["O", 0.0189, 0.627, 0.925], ["O", 0.6267, 0.8515, 0.2026], ["O", 0.7029, 0.388, 0.2618], ["O", 0.8806, 0.4339, 0.9656], ["O", 0.7193, 0.8185, 0.7356], ["Nb", 0.5027, 0.142, 0.6609], ["Ti", 0.8714, 0.4475, 0.2294], ["O", 0.8326, 0.036, 0.6427], ["O", 0.436, 0.2957, 0.6307], ["O", 0.3009, 0.2516, 0.22], ["N", 0.702, 0.2468, 0.0354], ["Ti", 0.2058, 0.1569, 0.6929], ["O", 0.1729, 0.7328, 0.1199], ["Ti", 0.5939, 0.5243, 0.2224], ["Ti", 0.997, 0.0475, 0.9141], ["Ti", 0.3563, 0.4055, 0.2744], ["Nb", 0.8397, 0.6177, 0.9979], ["N", 0.7588, 0.0012, 0.0272], ["O", 0.9187, 0.303, 0.1812], ["O", 0.2145, 0.6647, 0.6634], ["O", 0.9742, 0.129, 0.0681], ["Nb", 0.2163, 0.9149, 0.1445], ["O", 0.9375, 0.2698, 0.5959], ["O", 0.3545, 0.1068, 0.7499], ["Ti", 0.4254, 0.8843, 0.5565], ["Ti", 0.6186, 0.2616, 0.1867], ["O", 0.9259, 0.9247, 0.8395]]}, "run_times": ["r²SCAN and HSE06 on the channel's crystal in our DFT code (4 atoms): 11 s on 16 vCPUs (Intel Xeon).", "melt, quench and vibrations of the glass with PET-MAD, 6 runs (101 atoms): 1,855 to 2,249 s each on 4 vCPUs (AMD EPYC).", "r²SCAN relaxation of the glass in our DFT code, 6 runs (101 atoms): 320 to 1,122 s each on 16 vCPUs (Intel Xeon).", "levels of the glass in our DFT code, once with HSE06 and twice with dielectric-dependent PBE0, 6 runs (101 atoms): 328 to 439 s each on 16 vCPUs (Intel Xeon).", "melt and quench of the insulator on the channel with PET-MAD, 10 runs (289 atoms): 892 to 1,860 s each on 16 vCPUs (AMD EPYC, Intel Xeon).", "r²SCAN relaxation of the stack in our DFT code, 10 runs (379 atoms): 463 to 1,381 s each on 16 vCPUs (Intel Xeon)."]}